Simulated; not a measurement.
{"formula": "Ca3Pd4As4", "space_group": "Immm", "property": "vacancy", "of": {"defect": "Ca vacancy", "site": ["Ca", "4j", 0.5, 0, 0.3527], "charge": 0}, "method": {"name": "r²SCAN supercell, relaxed in a fixed cell", "program": "dft", "known_error": "In 25 pure metals the vacancy's energy was 0.3 eV from the measured one on average and up to 1.1 eV off; no alloy or metallic compound was checked, and of magnetic compounds only two oxides, whose O vacancies were 0.3 and 0.9 eV too high."}, "notes": ["It is in a supercell of 55 atoms that repeats every 9.3 Å.", "In the compound the chemical potential of Ca is at most its element's, and wherever it is lower, the vacancy costs less by as much.", "An element's sites are numbered in the order in which the structure lists them."], "structure": {"cell": {"a": 4.132, "b": 4.269, "c": 25.093}, "sites": [["Ca", "2a", 0, 0, 0], ["Ca", "4j", 0.5, 0, 0.3527], ["Pd", "4i", 0, 0, 0.2504], ["Pd", "4j", 0.5, 0, 0.0953], ["As", "4i", 0, 0, 0.4497], ["As", "4j", 0.5, 0, 0.1922]], "relaxed_in": "r²SCAN", "starting_structure": "a calculated one from the Alexandria database"}, "values": {"formation_energy_with_its_atom_put_in_its_element_eV": 3.72, "the_same_with_no_atom_moved_eV": 3.78, "element_as": "fcc Ca (space group Fm-3m)", "change_of_net_moment_muB": 0.0}, "ground_state": {"method": "r²SCAN", "program": "dft", "energy_above_hull_meV_per_atom": 20, "magnetic_order": "none"}, "notes_on_the_results": {"notes": ["Of the sites that DFT relaxed, the cheapest is Ca2.", "Relaxing moves the nearest atoms: 6 As by 0.03 Å inwards on average; 8 Pd by 0.01 Å outwards on average.", "A learned potential (PET-OMat) gave DFT its first guesses, and found no other low minimum by pushing the atoms around this vacancy. Also relaxed: Ca1, 0.05 eV higher (its largest move is Ca's 0.05 Å).", "The remaining notes are on the crystal's structure and ground state.", "The crystal lies 20 meV per atom above another structure of this formula, one built by analogy with a form of Sr₃Pd₄As₄, in space group Pmmm."]}, "run_times": {"this_property": ["The learned potential PET-OMat, relaxations of a supercell with a vacancy (54 atoms, 2 defect positions): 33 s on 16 vCPUs (Intel Xeon).", "r²SCAN relaxation in a fixed cell, 3 runs (18 k-points, 4 steps): from 55 s to 2.9 min (both of those: 54 atoms) on 16 vCPUs, summing to 5.2 min.", "r²SCAN single point, 9 runs: from 23 s (54 atoms, 18 k-points) to 6.3 min (54 atoms, 144 k-points) on 16 vCPUs, summing to 17 min.", "r²SCAN single point (11 atoms, 90 k-points): 16 s on 4 vCPUs (Intel Xeon).", "Together these used 6.0 vCPU-hours.", "Its runs, timed or not, include those on the perfect crystal, but not any shared ones behind its element's energy."]}}